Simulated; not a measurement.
{"formula": "CoSb2", "space_group": "Pnnm", "property": "Bader charges", "method": {"name": "r²SCAN, with Bader's analysis of the density", "program": "our DFT code", "known_error": "In our tests on over 100 crystals, our DFT code's and VASP's mean charges of an element differed by 0.01 e in the median, and by about 0.3 e at most, in perchlorates, where our DFT code's match a calculation with all the electrons."}, "notes": ["A Bader charge is not an oxidation state: in a salt it's usually smaller, and in an alloy it also counts how the atoms share the space.", "Our own script averages the atoms' charges, and gives any maximum of the density on a bond between two like atoms of a non-metal or metalloid to those atoms.", "Electrons between the atoms, as in an electride, count as an atom's unless the density has a maximum there.", "The values leave out spin–orbit coupling.", "The remaining notes are on the crystal's structure and ground state.", "A real form can lie above another if it is made at high pressure or temperature. DFT can also misrank two forms, as r²SCAN puts rutile above anatase, and hcp Co above bcc.", "r²SCAN puts the magnetic metals Cr, Fe and Co too low in energy beside many of their compounds, so one that has been made can seem unstable, most of all where that element is among its competing phases."], "caution": "The crystal's structure or ground state is in some doubt; see the notes after the results.", "values": {"mean_charges_e": {"Co": -0.21, "Sb": 0.1}, "mean_basin_volumes_Å3": {"Co": 13.3, "Sb": 23.5}}, "structure": {"cell": {"a": 5.576, "b": 6.386, "c": 3.39}, "sites": [["Co", "2a", 0, 0, 0], ["Sb", "4g", 0.2005, 0.3581, 0]], "relaxed_in": "r²SCAN", "starting_structure": "a calculated one from the Materials Project"}, "ground_state": {"method": "r²SCAN", "program": "our DFT code", "energy_above_hull_meV_per_atom": 46, "magnetic_order": "none"}, "notes_on_the_results": {"notes": ["The remaining notes are on the crystal's structure and ground state.", "Another structure of this formula, one from the Materials Project in space group P2_1/c, lies 10 meV per atom below the crystal."]}, "run_times": {"this_property": ["Our DFT code, r²SCAN single point with Bader charges (6 atoms, 756 k-points): 35 s on 4 vCPUs (AMD EPYC)."]}}